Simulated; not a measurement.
{"formula": "CuH", "space_group": "P6_3mc", "property": "the elastic constants, and the bulk, shear and Young's moduli", "method": {"name": "small strains, starting from the crystal as relaxed in PBE+D3", "program": "our DFT code", "run_in": "PBE+D3", "as_run": ["Our DFT code strained the relaxed crystal, in PBE+D3."], "in_general": "The cell is strained slightly along each independent direction, its atoms are relaxed, and the elastic constants are read from the stresses, in the ground state's own method and magnetic order. The moduli are Hill's means for a dense polycrystal at 0 K. They say how a perfect crystal gives at first, and nothing of when it yields or breaks. Our DFT code, VASP or ABINIT gives the forces and stresses, and our own scripts fit the constants to them. Outside our DFT code they also relax the atoms, and they correct VASP's stress for its cutoff."}, "notes": ["Our DFT code strained the relaxed crystal, in PBE+D3."], "values": {"bulk_modulus_in_GPa": 126, "shear_modulus_in_GPa": 36, "Young's_modulus_in_GPa": 99}, "structure": {"cell": {"a": 2.809, "c": 4.494}, "sites": [["Cu", "2b", "1/3", "2/3", 0], ["H", "2b", "1/3", "2/3", 0.3808]], "relaxed_in": "PBE+D3", "starting_structure": "a measured one from the Crystallography Open Database"}, "notes_on_the_results": {"notes": ["Elastic constants in GPa (atoms relaxed under strains of about 1%, x along a and y in the plane of a and b): C₁₁ = 174, C₁₂ = 104, C₁₃ = 102, C₃₃ = 175, C₄₄ = 37.2.", "A polycrystal, by Hill's mean: bulk modulus 126 GPa, shear modulus 36.1 GPa, Young's modulus 99.0 GPa, Poisson's ratio 0.37."]}, "run_times": {"this_calculation": ["Our DFT code, PBE+D3 relaxation in a fixed cell for the elastic constants, 4 runs (4 atoms, 2,025 k-points, 3 steps): 4 to 10 s each on 4 vCPUs (AMD EPYC), summing to 28 s."]}}